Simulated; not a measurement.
{"formula": "V4ZnC2As", "space_group": "P-6m2", "property": "electric field gradients and quadrupole couplings", "method": {"name": "r²SCAN", "program": "dft", "known_error": "In our tests on 74 crystals, 83 quadrupole couplings of various elements lay typically 10% from the measured ones, and within 25% four times in five, though small ones can be far off."}, "notes": ["The gradients are for atoms at rest. Vzz is the tensor's principal value of largest size. A coupling is the size of eQVzz/h, for the isotope's tabulated quadrupole moment Q (Stone, IAEA, INDC(NDS)-0833, 2021). A site's number counts its element's sites in the structure's order."], "caution": "Some of these results are doubtful; see the notes after them.", "values": {"sites": {"V1": {"Vzz_1e21_V_per_m2": 0.19, "asymmetry": 0.0, "isotope": "51V", "quadrupole_coupling_size_MHz": 0.244, "highest_NQR_line_MHz": 0.052}, "V2": {"Vzz_1e21_V_per_m2": 1.14, "asymmetry": 0.0, "isotope": "51V", "quadrupole_coupling_size_MHz": 1.44, "highest_NQR_line_MHz": 0.308}, "Zn": {"Vzz_1e21_V_per_m2": -6.7, "asymmetry": 0.0, "isotope": "67Zn", "quadrupole_coupling_size_MHz": 19.8, "highest_NQR_line_MHz": 5.93}, "C": {"Vzz_1e21_V_per_m2": 0.2, "asymmetry": 0.0}, "As": {"Vzz_1e21_V_per_m2": -10.3, "asymmetry": 0.0, "Vzz_axis": "along c", "isotope": "75As", "quadrupole_coupling_size_MHz": 77.3, "highest_NQR_line_MHz": 38.7}}}, "structure": {"cell": {"a": 3.013, "c": 12.049}, "sites": [["V", "2g", 0, 0, 0.3509], ["V", "2h", "1/3", "2/3", 0.1752], ["Zn", "1a", 0, 0, 0], ["C", "2i", "2/3", "1/3", 0.2587], ["As", "1d", "1/3", "2/3", 0.5]], "relaxed_in": "r²SCAN", "starting_structure": "a calculated one from the Open Quantum Materials Database"}, "ground_state": {"method": "r²SCAN", "program": "dft", "energy_above_hull_meV_per_atom": 54, "magnetic_order": "none"}, "notes_on_the_results": {"notes": ["By Löwdin's projections, As's p orbital along the axis of Vzz holds 1.35 electrons, and the two across it 1.18 each on average. These counts move charge from anions to cations, so they compare only between sites with like neighbours, and to about 0.03 electron. In our tests an imbalance of under 0.2 electron followed the gradient poorly.", "At V1, V2, Zn and C, a coarser mesh of k-points may change the gradient by up to a quarter, or by 0.04 × 10²¹ V/m² where it is small."]}, "run_times": {"this_property": ["r²SCAN single point with electric field gradients (8 atoms, 5,103 k-points): 18 s on 16 vCPUs (AMD EPYC).", "r²SCAN single point with electric field gradients (8 atoms, 2,646 k-points): 35 s on 4 vCPUs (AMD EPYC).", "r²SCAN single point (8 atoms, 1,024 k-points): 29 s on 4 vCPUs (AMD EPYC).", "Together these used 9.1 vCPU-minutes."]}}